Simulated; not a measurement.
{"formula": "MgHfZr6", "space_group": "P4/mmm", "property": "electric field gradients and quadrupole couplings", "method": {"name": "r²SCAN", "program": "dft", "known_error": "In our tests on 74 crystals, 83 quadrupole couplings of various elements lay typically 10% from the measured ones, and within 25% four times in five, though small ones can be far off."}, "notes": ["The gradients are for atoms at rest. Vzz is the tensor's principal value of largest size. A coupling is the size of eQVzz/h, for the isotope's tabulated quadrupole moment Q (Stone, IAEA, INDC(NDS)-0833, 2021). A site's number counts its element's sites in the structure's order.", "Spin–orbit coupling is left out, which can move the gradients at and beside Hf. In our tests it moved some heavy elements' by next to nothing, and Bi's in Bi₂Se₃ by over half."], "caution": "Some of these results are doubtful; see the notes after them.", "structure": {"cell": {"a": 4.508, "c": 9.013}, "sites": [["Mg", "1a", 0, 0, 0], ["Hf", "1b", 0, 0, 0.5], ["Zr", "1c", 0.5, 0.5, 0], ["Zr", "1d", 0.5, 0.5, 0.5], ["Zr", "4i", 0, 0.5, 0.2518]], "relaxed_in": "r²SCAN", "starting_structure": "a calculated one from the Alexandria database"}, "values": {"sites": {"Mg": {"Vzz_1e21_V_per_m2": 0.67, "asymmetry": 0.0, "Vzz_axis": "along c", "isotope": "25Mg", "quadrupole_coupling_size_MHz": 3.23, "highest_NQR_line_MHz": 0.968}, "Hf": {"Vzz_1e21_V_per_m2": -9.3, "asymmetry": 0.0, "isotope": "177Hf", "quadrupole_coupling_size_MHz": 757, "highest_NQR_line_MHz": 162}, "Zr1": {"Vzz_1e21_V_per_m2": 1.28, "asymmetry": 0.0, "isotope": "91Zr", "quadrupole_coupling_size_MHz": 5.46, "highest_NQR_line_MHz": 1.64}, "Zr2": {"Vzz_1e21_V_per_m2": 1.66, "asymmetry": 0.0, "isotope": "91Zr", "quadrupole_coupling_size_MHz": 7.05, "highest_NQR_line_MHz": 2.11}, "Zr3": {"Vzz_1e21_V_per_m2": 0.94, "asymmetry": 0.88, "isotope": "91Zr", "quadrupole_coupling_size_MHz": 4.01, "highest_NQR_line_MHz": 1.08}}}, "ground_state": {"method": "r²SCAN", "program": "dft", "energy_above_hull_meV_per_atom": 67, "magnetic_order": "none"}, "notes_on_the_results": {"notes": ["At Hf, Zr1, Zr2 and Zr3, a coarser mesh of k-points may change the gradient by up to a quarter, or by 0.04 × 10²¹ V/m² where it is small.", "Where the asymmetry is near 1, Vzz's sign and axis say little."]}, "run_times": {"this_property": ["r²SCAN single point with electric field gradients (8 atoms, 2,250 k-points): 17 s on 16 vCPUs (Intel Xeon).", "r²SCAN single point with electric field gradients (8 atoms, 980 k-points): 17 s on 4 vCPUs (AMD EPYC).", "Together these used 5.7 vCPU-minutes."]}}